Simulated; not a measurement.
{"formula": "CsCaAs", "space_group": "P4/nmm", "property": "spin–orbit splittings at the band edges", "method": {"name": "r²SCAN with spin–orbit coupling", "program": "dft", "known_error": "In our tests on 11 semiconductors with no atom heavier than tellurium, r²SCAN's split-off energies were typically 5% under the measured ones (in Carrier and Wei, arXiv:cond-mat/0403409), while its gaps are usually too narrow, and its spin splittings have had only one test against measurement (Sakano et al., arXiv:1205.3005)."}, "notes": ["The bands, and so the gap, were made self-consistent with spin–orbit coupling, with no atom moved.", "The crystal has an inversion, which with time reversal keeps every level twofold, so no band's spins are split.", "The remaining notes are on the crystal's structure and ground state.", "The gap in r²SCAN+rVV10 is typically 20 to 30% too narrow, by our tests."], "structure": {"origin_choice": 2, "cell": {"a": 5.147, "c": 8.211}, "sites": [["Cs", "2c", 0.25, 0.25, 0.374], ["Ca", "2a", 0.75, 0.25, 0], ["As", "2c", 0.25, 0.25, 0.822]], "relaxed_in": "r²SCAN+rVV10", "starting_structure": "a calculated one, made by putting other elements into a structure from the Materials Project or the Crystallography Open Database and relaxing it with the learned potential PET-OMat"}, "values": {"r²SCAN_gap_without_the_coupling_eV": 1.97, "r²SCAN_gap_with_the_coupling_eV": 1.95, "valence_top_at": "M", "conduction_bottom_at": "Γ", "valence_spin_splitting_meV": 0, "valence_spin_splitting_coefficient_α_eV_Å": 0, "conduction_spin_splitting_meV": 0, "conduction_spin_splitting_coefficient_α_eV_Å": 0}, "ground_state": {"method": "r²SCAN+rVV10", "program": "dft", "energy_above_hull_meV_per_atom": 0, "magnetic_order": "none"}, "notes_on_the_results": {"notes": ["Without the coupling, neither edge is a threefold level that lies clear of the other bands, so no split-off energy is given."]}, "run_times": {"this_property": ["r²SCAN single point, 2 runs (6 atoms): 8 s (75 k-points) and 8 s (245 k-points) on 4 vCPUs (Intel Xeon).", "r²SCAN single point with band energies, 2 runs (6 atoms, 75 k-points): 7 s (bands at 16 k-points) and 9 s (bands at 40 k-points) on 4 vCPUs (Intel Xeon).", "r²SCAN+SOC single point with band energies (6 atoms, 75 k-points, with a search for the band edges over many further k-points): 11 s on 16 vCPUs (Intel Xeon).", "Together these used 5.1 vCPU-minutes."]}}